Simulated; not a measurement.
{"formula": "Rb4AgCu3F12", "space_group": "I4/mmm", "property": "refractive index and optical absorption", "method": {"name": "r²SCAN by independent particles, moved to HSE06's gap, without excitons, local fields, phonons or spin–orbit coupling", "program": "dft", "known_error": "We have no test on magnets, and in our tests on 54 other crystals with direct gaps over 1.2 eV, it missed the refractive index measured below the gap by 3% on average."}, "notes": ["In a magnet one shift for all transitions is crude, and those within an ion's own shell, which colour many such crystals, are missing.", "HSE06 can hold up moments and open a false gap in a compound of more than divalent copper that is really a metal.", "The onsets share the error of HSE06's gap. In our tests on 44 magnetic insulators of 3d metals, HSE06 missed the measured gap, mostly an edge of absorption, by 0.7 eV on average, and was usually too wide.", "The remaining notes are on the crystal's structure and ground state.", "r²SCAN can choose the wrong magnetic order, or give one to a crystal that really has none."], "caution": "Some of these results are doubtful; see the notes after them.", "values": {"refractive_index_at_long_wavelengths": 3.06, "electronic_permittivity": 9.39, "refractive_index_at_589_nm": 1.09, "refractive_index_at_589_nm_by_polarisation": {"across c": 1.03, "along c": 1.34}, "birefringence_at_long_wavelengths": 0.825, "birefringence_at_589_nm": 0.306, "abbe_number": null, "onset_of_direct_absorption_at_1_per_μm_eV": 0.52, "onset_above_band_gap_eV": 0.06, "onset_of_direct_absorption_at_10_per_μm_eV": 0.59, "direct_absorption_at_589_nm_per_μm": 13, "efficiency_of_an_ideal_solar_cell_0.5_μm_thick_by_direct_absorption_percent": 12.7}, "structure": {"cell": {"a": 8.437, "c": 8.184}, "sites": [["Rb", "8f", 0.25, 0.25, 0.25], ["Ag", "2a", 0, 0, 0], ["Cu", "2b", 0, 0, 0.5], ["Cu", "4c", 0, 0.5, 0], ["F", "4d", 0, 0.5, 0.25], ["F", "4e", 0, 0, 0.2665], ["F", "8i", 0.2801, 0, 0], ["F", "8j", 0.2672, 0.5, 0]], "relaxed_in": "r²SCAN", "starting_structure": "a calculated one from the Alexandria database"}, "ground_state": {"method": "r²SCAN", "program": "dft", "energy_above_hull_meV_per_atom": 5, "magnetic_order": "antiferromagnetic"}, "notes_on_the_results": {"notes": ["Every transition is moved down by 0.01 eV, which makes the least direct gap 0.52 eV, as in HSE06. The band gap in HSE06 is 0.46 eV, and without phonons nothing is absorbed between the two. The calculated cell, of 40 atoms, is nearly 8 copies of a smaller one, whose bands it folds together, so the least direct gap here may be an indirect gap of that smaller cell.", "The transition across r²SCAN's least direct gap is weak: its Kane energy 2|p|²/m is 0.54 eV, as a mean over polarisations (0.00 across c and 1.6 along c). No transition at that point up to 3.0 eV higher has a mean Kane energy of 1 eV. But absorption is strong just above that gap, so the transition across the least direct gap doesn't describe the edge.", "Some polarisation reaches 1 per μm at 0.52 eV, and at 0.67 eV all of them do, a spread of 0.15 eV. By axis, it is first reached at 0.67 eV across c and 0.52 eV along c.", "Up to 8 eV, the mean ε₂, smoothed by 0.1 eV, has peaks of 15 at 0.8 eV, 0.56 at 5.1 eV, 0.78 at 6.1 eV and 0.65 at 7.1 eV.", "Light of 589 nm lies above the direct gap, so the index there is the real part of a complex one, which we haven't tested and which can change fast with the wavelength. The mean index rises by 0.0581 from 656 to 486 nm, for an Abbe number of 1.6, which doesn't count, since the crystal absorbs at or near those wavelengths.", "Sunlight (AM1.5G) offers 66.8 mA/cm² above the band gap of 0.46 eV, of which a film 500 nm thick on a mirror, with no reflection at its front, absorbs 66.0 by direct transitions. With only the radiative loss of a perfect absorber with that gap, a film's efficiency would be 12.7%.", "Where absorption is strong near so narrow a direct gap, a small error in that gap changes the index greatly, even at long wavelengths. So the index, the permittivity and any birefringence may be far off.", "The remaining notes are on the crystal's structure and ground state.", "The crystal's relaxation began in space group Im-3m with 20 atoms in the primitive cell, and didn't keep that symmetry.", "Against the structure on which the magnetic orders were first compared, the lowest one's relaxation strains the crystal by up to 1.8% and shifts atoms by up to 0.14 Å.", "Without a U, the gap in r²SCAN of a compound with moments on an open d shell can be several times too narrow."]}, "run_times": {"this_property": ["HSE06 single point with band energies, 2 runs (40 atoms, 3×3×3 k-mesh, bands at 6 k-points, spin-polarised): 91 s to 1.9 min each on 32 vCPUs (Intel Xeon).", "PBEsol+U single point, 6 runs (40 atoms, 4 k-points, spin-polarised): 25 to 40 s each on 4 vCPUs (Intel Xeon), summing to 3.4 min.", "PBEsol+U search for the lowest filling of the orbitals (40 atoms, 4 k-points, spin-polarised, light settings): 59 s on 4 vCPUs (Intel Xeon).", "r²SCAN single point with independent-particle optics (40 atoms, 256 k-points, 319 bands, k·p interpolation between the k-points, spin-polarised): 6.7 min on 16 vCPUs (Intel Xeon).", "r²SCAN single point with independent-particle optics (40 atoms, 256 k-points, 1 k-point for the optics, 52 empty bands, spin-polarised): 1.9 min on 16 vCPUs (Intel Xeon).", "Together these used 4.4 vCPU-hours."]}}